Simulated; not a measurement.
{"formula": "NiAu2Sn2", "space_group": "I4_1/amd", "property": "Bader charges", "method": {"name": "r²SCAN, with Bader's analysis of the density", "program": "our DFT code", "known_error": "In our tests on over 100 crystals, our DFT code's and VASP's mean charges of an element differed by 0.01 e in the median, and by about 0.3 e at most, in perchlorates, where our DFT code's match a calculation with all the electrons."}, "notes": ["A Bader charge is not an oxidation state: in a salt it's usually smaller, and in an alloy it also counts how the atoms share the space.", "Our own script averages the atoms' charges, and gives any maximum of the density on a bond between two like atoms of a non-metal or metalloid to those atoms.", "Electrons between the atoms, as in an electride, count as an atom's unless the density has a maximum there.", "The values leave out spin–orbit coupling."], "structure": {"origin_choice": 2, "cell": {"a": 4.129, "c": 22.568}, "sites": [["Ni", "4a", 0, 0.75, 0.125], ["Au", "8e", 0, 0.25, 0.2034], ["Sn", "8e", 0, 0.25, 0.0625]], "relaxed_in": "r²SCAN", "starting_structure": "a calculated one from the Alexandria database"}, "values": {"mean_charges_e": {"Ni": -0.17, "Au": -0.58, "Sn": 0.66}, "mean_basin_volumes_Å3": {"Ni": 12.7, "Au": 22.1, "Sn": 19.6}}, "ground_state": {"method": "r²SCAN", "program": "our DFT code", "energy_above_hull_meV_per_atom": 108, "magnetic_order": "none"}, "run_times": {"this_property": ["Our DFT code, r²SCAN single point with Bader charges (10 atoms, 576 k-points): 50 s on 4 vCPUs (Intel Xeon)."]}}